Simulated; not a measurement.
{"formula": "Ag2Ga4Al", "space_group": "R-3m", "property": "relaxed structure and formation energy", "method": {"name": "r²SCAN", "program": "dft", "known_error": "On alloys and other crystals with few anions or none in our tests, it missed measured formation enthalpies by 0.05 eV per atom and volumes by 1.5% on average. Its competing phases and elements may have used any of our builds. Put on one zero, their energies agreed within 0.13 meV per atom in nine of ten, but about one magnetic run in fifty ended in another state."}, "notes": ["A learned potential took the relaxation's first steps, and DFT finished it. No distortion of lower symmetry was looked for, except any that an order of spins or orbitals brings, so the crystal may be unstable against one.", "The hull is built from a list of measured and predicted phases of these elements, in the same method. Most of those were relaxed by a learned potential and then loosely by DFT, which in a few left the potential's cell as it was.", "In our tests the cohesive energies of 22 transition metals missed by 0.4 eV per atom on average, and a compound carries its elements' errors in proportion.", "The states at the Fermi level are averaged over about 0.1 eV.", "A label such as Ga1 counts that element's sites, in the structure's order.", "The formation energy is relative to fcc Ag, α-Ga and fcc Al.", "Our list of phases has no other structure of this formula, so none was compared."], "values": {"formation_energy_eV_per_atom": 0.073, "energy_above_hull_meV_per_atom": 97, "cohesive_energy_eV_per_atom": 2.88, "band_gap_eV": 0.0, "states_at_fermi_level_per_eV_per_atom": 0.24, "unenhanced_sommerfeld_coefficient_mJ_per_K2_per_mol_of_atoms": 0.56, "density_g_per_cm3": 7.17, "volume_Å3_per_atom": 17.26, "magnetic_order": "none", "dimensions_of_bonding": 3, "is_polar": false, "nearest_neighbours_Å": {"Ga–Al": 2.71, "Ga–Ga": 2.72, "Ag–Ga": 2.77}, "neighbours": {"Ag": "6 Ga (3 at 2.77 and 3 at 2.80 Å) and 6 Ag at 3.08 Å [cuboctahedron]", "Ga1": "9 Ga (3 at 2.72 and 6 at 3.08 Å) and 3 Ag at 2.80 Å [anticuboctahedron]", "Ga2": "3 Al at 2.71 Å, 3 Ag at 2.77 Å and 6 Ga at 3.08 Å [cuboctahedron]", "Al": "6 Ga at 2.71 Å and 6 Al at 3.08 Å [cuboctahedron]"}, "lowest_mixture_of_other_formulas": [{"formula": "Ga", "share_of_atoms": 0.571}, {"formula": "Ag3Al", "space_group": "R3", "share_of_atoms": 0.286, "formation_energy_eV_per_atom": -0.064, "structure_is_from": "the Materials Project"}, {"formula": "AgAl", "space_group": "Pmmn", "share_of_atoms": 0.143, "formation_energy_eV_per_atom": -0.043, "structure_is_from": "Alexandria"}], "energy_above_that_mixture_meV_per_atom": 97}, "structure": {"cell": {"a": 3.078, "c": 44.198}, "sites": [["Ag", "6c", 0, 0, 0.239], ["Ga", "6c", 0, 0, 0.1434], ["Ga", "6c", 0, 0, 0.3797], ["Al", "3a", 0, 0, 0]], "relaxed_in": "r²SCAN", "before_relaxation": {"source": "a calculated one from the Alexandria database", "space_group": "R-3m", "cell": {"a": 3.105, "c": 44.99}, "sites": [["Ag", "6c", 0, 0, 0.2391], ["Ga", "6c", 0, 0, 0.1433], ["Ga", "6c", 0, 0, 0.3797], ["Al", "3a", 0, 0, 0]]}}, "notes_on_the_results": {"notes": ["No moments survive from a start with parallel spins."]}, "run_times": {"relaxation_and_ground_state": ["The learned potential PET-MAD, first guess at the structure, which DFT may not use (7 atoms): 15 s on 4 vCPUs (AMD EPYC).", "r²SCAN single point, 4 runs (7 atoms): from 7 s (361 k-points, light settings) to 14 s (1,024 k-points) on 4 vCPUs (AMD EPYC), summing to 39 s.", "r²SCAN relaxation (7 atoms, 361 k-points, 10 steps): 22 s on 4 vCPUs (AMD EPYC).", "r²SCAN relaxation (7 atoms, 1,024 k-points, 5 steps): 12 s on 16 vCPUs (AMD EPYC).", "r²SCAN single point with band energies (7 atoms, 400 k-points, bands at 196 k-points): 17 s on 4 vCPUs (AMD EPYC).", "Together these used 9.4 vCPU-minutes."]}}